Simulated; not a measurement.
{"formula": "RuS2", "space_group": "Pa-3", "property": "relaxed structure and ground state", "method": {"name": "vdW-DF3-opt2", "program": "VASP 6.6.1", "in_general": "The crystal is relaxed with density functional theory in VASP, a plane-wave PAW code, using vdW-DF3-opt2, a nonlocal van der Waals functional, with spin. DFT starts from a learned potential's guess (PET-MAD or PET-OMat) where that lies near the starting structure, and from the starting structure too where the guess goes far. A few collinear magnetic orders are tried wherever a moment survives, and the relaxation keeps the starting symmetry unless such an order lowers it. All this is at 0 K, for perfectly ordered crystals, without zero-point energy, spin–orbit coupling or a Hubbard U. VASP gives the energies, forces and stresses, and our own optimiser moves the atoms and the cell, with the stress corrected for the finite cutoff."}, "values": {"volume_Å3_per_atom": 14.86, "density_g_per_cm3": 6.15, "formation_energy_eV_per_atom": -0.679, "band_gap_eV": 0.49, "least_direct_gap_eV": 0.76, "magnetic_order": "none"}, "structure": {"cell": {"a": 5.629}, "sites": [["Ru", "4a", 0, 0, 0], ["S", "8c", 0.386, 0.386, 0.386]], "relaxed_in": "vdW-DF3-opt2", "starting_structure": "a measured one from the Crystallography Open Database", "before_relaxation": {"space_group": "Pa-3", "cell": {"a": 5.611}, "sites": [["Ru", "4a", 0, 0, 0], ["S", "8c", 0.3883, 0.3883, 0.3883]]}}, "measured": ["Measured at an unlisted temperature: a = 5.611 Å (Lutz et al., Acta Crystallographica C, 1990; COD 9016356). The relaxed volume is 1.0% larger. In the measured cell, the relaxed fractional coordinates put every atom within 0.03 Å of its measured place."], "notes_on_the_results": {"notes": ["Relaxed RuS₂: space group Pa-3, 12 atoms in the primitive cell, 14.86 Å³ per atom, 6.15 g/cm³", "Neighbours: Ru has 6 S at 2.35 Å [RuS₆ octahedron, angles 86 to 94°]. S has 1 S at 2.22 Å and 3 Ru at 2.35 Å. The shortest Ru–Ru distance is 3.98 Å.", "Formation energy: −0.679 eV per atom, from hcp Ru (space group P6_3/mmc) and orthorhombic S₈ (space group Fddd).", "Magnetism: no moments survive from a start with parallel spins.", "Band gap (vdW-DF3-opt2): 0.49 eV, indirect, from a point near k = (0.45, 0, 0) to Γ. The least direct gap is 0.76 eV, at Γ. Here k is in the reciprocal axes of the conventional cell."]}, "run_times": {"this_calculation": ["VASP, vdW-DF3-opt2 single point, 3 runs (12 atoms): from 30 s (128 k-points) to 38 s (108 k-points) on 16 vCPUs, summing to 1.7 min.", "The learned potential PET-OMat, finite-difference Hessian to precondition DFT's relaxation (12 atoms): 10 s on 4 vCPUs (AMD EPYC).", "VASP, vdW-DF3-opt2 relaxation (12 atoms, 54 k-points, 4 steps): 94 s on 16 vCPUs (AMD EPYC).", "VASP, vdW-DF3-opt2 single point with band energies (12 atoms, 108 k-points, bands at 79 k-points): 84 s on 16 vCPUs (Intel Xeon).", "Together these used 76 vCPU-minutes."]}}